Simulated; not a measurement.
{"formula": "HfNbS4", "space_group": "P2/m", "property": "Bader charges", "method": {"name": "r²SCAN+rVV10, with Bader's analysis of the density", "program": "our DFT code", "known_error": "In our tests on over 100 crystals, our DFT code's and VASP's mean charges of an element differed by 0.01 e in the median, and by about 0.3 e at most, in perchlorates, where our DFT code's match a calculation with all the electrons."}, "notes": ["Sites are numbered by element in the order of the structure's list, and are given only where an element's atoms differ by 0.05 e or more.", "A Bader charge is not an oxidation state: in a salt it's usually smaller, and in an alloy it also counts how the atoms share the space.", "Our own script averages the atoms' charges, and gives any maximum of the density on a bond between two like atoms of a non-metal or metalloid to those atoms.", "Electrons between the atoms, as in an electride, count as an atom's unless the density has a maximum there.", "The values leave out spin–orbit coupling."], "caution": "The crystal's structure or ground state is in some doubt; see the notes after the results.", "values": {"mean_charges_e": {"Hf": 2.15, "Nb": 1.91, "S": -1.02}, "charges_of_unlike_sites_e": {"S1": -0.99, "S2": -1.04}, "mean_basin_volumes_Å3": {"Hf": 11.9, "Nb": 12.3, "S": 25.9}}, "structure": {"cell": {"a": 6.085, "b": 3.484, "c": 6.33, "beta": 107.83}, "sites": [["Hf", "1a", 0, 0, 0], ["Nb", "1e", 0.5, 0.5, 0], ["S", "2m", 0.2588, 0, 0.754], ["S", "2n", 0.2526, 0.5, 0.2475]], "relaxed_in": "r²SCAN+rVV10", "starting_structure": "a calculated one from the Alexandria database"}, "ground_state": {"method": "r²SCAN+rVV10", "program": "our DFT code", "energy_above_hull_meV_per_atom": 71, "magnetic_order": "none"}, "notes_on_the_results": {"notes": ["The remaining notes are on the crystal's structure and ground state.", "Another structure of this formula, one built by analogy in space group C2/m, lies 7 meV per atom below the crystal."]}, "run_times": {"this_property": ["Our DFT code, r²SCAN+rVV10 single point with Bader charges (6 atoms, 672 k-points): 18 s on 16 vCPUs (Intel Xeon)."]}}